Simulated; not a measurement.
{"formula": "Pt2TiS6", "space_group": "C2/m", "property": "effective masses", "method": {"name": "r²SCAN+rVV10 without spin–orbit coupling or phonons, as the bare bands' conductivity masses, averaged over each edge's carriers at 300 K", "program": "The DFT code and BoltzTraP2 26.3.1"}, "notes": ["A carrier's mass is the harmonic mean over directions.", "The distance to the next band is the least at one k-point, among the states within 0.1 eV of the edge.", "Spin–orbit coupling on its heavy atoms can change the masses markedly.", "Coordinates of k are in the reciprocal axes of the conventional cell."], "caution": "Some of these results are doubtful; see the notes after them.", "values": {"electron_mass_mₑ": 0.69, "electron_masses_by_direction_mₑ": {"along b": 0.24, "at 3° from a": 4.5, "at 3° from the normal to the ab plane": 40}, "electron_mass_within_layers_mₑ": 0.49, "electron_density_of_states_mass_mₑ": 2.3, "effective_density_of_conduction_states_at_300_K_per_cm3": 8.7e+19, "conduction_bottom_at": "zone-boundary point k = (1, 0, 0)", "distance_to_the_next_conduction_band_eV": 0.34, "hole_mass_mₑ": 1.4, "hole_masses_by_direction_mₑ": {"at 7° from the normal to the ab plane": 0.88, "along b": 1.4, "at 7° from a": 4.2}, "hole_mass_within_layers_mₑ": 1.1, "hole_density_of_states_mass_mₑ": 2.4, "effective_density_of_valence_states_at_300_K_per_cm3": 9.2e+19, "valence_top_at": "zone-boundary point k = (1, 0, 0)", "distance_to_the_next_valence_band_eV": 0.09}, "structure": {"cell": {"a": 11.653, "b": 3.495, "c": 9.791, "beta": 116.66}, "sites": [["Pt", "4i", 0.3363, 0, 0.6705], ["Ti", "2a", 0, 0, 0], ["S", "4i", 0.0065, 0, 0.2525], ["S", "4i", 0.3187, 0, 0.4195], ["S", "4i", 0.3371, 0, 0.9175]], "relaxed_in": "r²SCAN+rVV10", "starting_structure": "a calculated one from the Alexandria database"}, "ground_state": {"method": "r²SCAN+rVV10", "program": "dft", "energy_above_hull_meV_per_atom": 49, "magnetic_order": "none"}, "notes_on_the_results": {"notes": ["The gap of these bands, 0.73 eV, is well under HSE06's with spin–orbit coupling, 1.37, so a light band's mass is probably too light.", "The remaining notes are on the crystal's structure and ground state.", "At its size, the gap in r²SCAN+rVV10 is typically 20 to 40% too narrow, by our tests, and can be under half the real one."], "on_the_method": {"known_error": "These bands' gap is far from HSE06's, which our tests don't cover, and a light band's mass can then be off by a factor of two or more."}}, "run_times": {"this_property": ["r²SCAN+rVV10 single point with band energies, 5 runs (9 atoms, 135 k-points): from 8 s (bands at 85 k-points) to 15 s (bands at 320 k-points) on 16 vCPUs (AMD EPYC), summing to 59 s.", "r²SCAN+rVV10 single point with band energies (9 atoms, 135 k-points, bands at 1 k-point): 8 s on 4 vCPUs (AMD EPYC).", "BoltzTraP2, band interpolation and Boltzmann transport (9 atoms, 5 bands, 595 irreducible k-points): 9 s on 4 vCPUs (AMD EPYC).", "Together these used 17 vCPU-minutes."]}}